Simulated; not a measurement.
{"material": "AlN with Y on 8.33% of the cation sites, stress-free", "series": ["AlN with 4 X on cation sites, in a cell of 48 formula units, stress-free: the element X changes", "AlN with n Y on cation sites, in a cell of 48 formula units, stress-free: the number n changes", "Wurtzites with 4 Y on cation sites, in a cell of 48 formula units, stress-free: the host changes", "AlN with 4 Y on cation sites, in a cell of 48 formula units, stress-free: the dopants' arrangement changes"], "method": "Plane-wave PAW DFT in our DFT code, with static nuclei, in a neutral periodic cell of 48 formula units, Al44Y4N48. Structures were searched with the learned potential PET-MAD, which also proposed the steps, and relaxed on r²SCAN+rVV10's forces at the k-point (¼, ¼, ¼). Values in r²SCAN, PBEsol and LDA are each relaxed again in that functional, on its own lattice, and HSE06's are single points on the r²SCAN+rVV10 structures. Energies, gaps and charges are taken on four k-points that include Γ, after a search for lower electronic states, which also tries spin in the main method, and in the others if the gap is narrow. A gap is between the last filled and the first empty level there, a defect's included. The smooth cutoff is centred at 570 eV, or 510 eV in HSE06. The cell's size and c/a are free, and it keeps its hexagonal or cubic shape. The cations are in one fixed quasi-random arrangement. Coordinations are Hoppe's effective ones, with their weighted bond lengths. The layered structure is the wurtzite's own cell, relaxed with each column's mean buckling held at zero, so it needn't be a minimum. Rock salt and zinc blende have a quasi-random arrangement of their own. Two cells' levels are lined up by the mean electrostatic potential at their N atoms. There is no vibrational, surface or interface energy.", "known_errors": ["The checks against measurements give mean differences, for r²SCAN+rVV10 unless another method is named. Our marks were set beforehand. A value's is in brackets, and changes between compositions or stresses have to be within 50% of their size, with 80% going the right way.", "The lattice constant a, against AlScN and GaScN films: 0.8% off on 13 values (mark 1%); the changes are 31% off; 9 of 9 go the right way. This met our marks.", "The ratio c/a, against AlScN, AlBN, GaScN and ZnMgO films: 0.9% off on 20 values (mark 1.5%); the changes are 33% off; 12 of 12 go the right way. This met our marks.", "The HSE06 gap, against AlScN, AlBN, AlYN and ZnMgO films: 12% off on 13 values (mark 10%); the changes are 39% off; 7 of 8 go the right way. This missed our marks.", "The dopant's share past which rock salt is lower than wurtzite, against where it first appears in films: 33% off on 4 values (mark 25%). This missed our marks. It's 49% against 35 to 40% in AlScN, 37% against 58% in ZnMgO, and 19% against 30% in AlCrN.", "Other dopants weren't checked, nor the effects of vacancies or strain.", "VASP's r²SCAN+rVV10 differs by 1% on 7 energies (of 339 meV per formula unit on average).", "In undoped crystals, on 33 energies (of 350 meV per formula unit on average), the differences from the RPA are 3% for r²SCAN+rVV10, 5% for r²SCAN, 9% for PBEsol, 6% for LDA and 4% for HSE06.", "A doped cell's stress-free phases are searched twice, the second time harder. So a lower form may remain.", "Another quasi-random arrangement of the dopants changed 36 energies between phases by 5% on average, and 27 meV per formula unit at most."], "energy_over_the_wurtzite_phase_meV_per_formula_unit": {"layered hexagonal (held flat)": {"r²SCAN+rVV10": 216.4, "r²SCAN": 225.9, "PBEsol": 176.0, "LDA": 174.3, "HSE06": 211.8, "methods_agree_on_the_sign": "yes"}, "rock salt": {"r²SCAN+rVV10": 336.8, "r²SCAN": 378.3, "PBEsol": 236.9, "LDA": 227.2, "HSE06": 328.3, "methods_agree_on_the_sign": "yes"}, "zinc blende": {"r²SCAN+rVV10": 60.9, "r²SCAN": 61.1, "PBEsol": 56.8, "LDA": 57.6, "HSE06": 65.7, "methods_agree_on_the_sign": "yes"}}, "lowest_of_these": {"r²SCAN+rVV10": "wurtzite", "r²SCAN": "wurtzite", "PBEsol": "wurtzite", "LDA": "wurtzite", "HSE06": "wurtzite"}, "changes": {"from": "AlN, stress-free", "the layered hexagonal (held flat) phase's energy over the wurtzite phase's, in meV per formula unit": {"r²SCAN+rVV10": -1.0, "r²SCAN": -1.5, "PBEsol": -8.7, "LDA": -6.9, "HSE06": -4.1, "methods_agree_on_the_sign": "too close to tell"}, "the rock salt phase's energy over the wurtzite phase's, in meV per formula unit": {"r²SCAN+rVV10": 35.9, "r²SCAN": 36.1, "PBEsol": 28.2, "LDA": 33.2, "HSE06": 37.9, "methods_agree_on_the_sign": "yes"}, "the zinc blende phase's energy over the wurtzite phase's, in meV per formula unit": {"r²SCAN+rVV10": 13.0, "r²SCAN": 12.8, "PBEsol": 12.3, "LDA": 12.5, "HSE06": 13.4, "methods_agree_on_the_sign": "yes"}, "the wurtzite phase's gap, in eV": {"r²SCAN+rVV10": -0.71, "r²SCAN": -0.7, "PBEsol": -0.62, "LDA": -0.7, "HSE06": -0.67, "methods_agree_on_the_sign": "yes"}, "the wurtzite phase's last filled and first empty levels, in eV": {"HSE06": [0.21, -0.46]}}, "phases": {"wurtzite": {"search": "PET-MAD relaxed 51 starts, of which 51 kept this phase, and r²SCAN+rVV10 refined 2.", "r²SCAN+rVV10": {"a_A": 3.166, "c_A": 5.02, "c_over_a": 1.586, "mean_u": 0.3845, "least_and_most_buckling_of_a_column_A": [0.41, 0.64], "volume_per_cation_site_A3": 21.79, "by_element": {"Al": {"coordination": 4.0, "bond_A": 1.899, "bader_charge_e": 2.5}, "Y": {"coordination": 4.1, "bond_A": 2.191, "bader_charge_e": 1.98}, "N": {"coordination": 3.8, "bond_A": 1.906, "bader_charge_e": -2.45}}}, "r²SCAN": {"a_A": 3.17, "c_A": 5.028}, "PBEsol": {"a_A": 3.174, "c_A": 5.025}, "LDA": {"a_A": 3.149, "c_A": 4.984}, "gap_eV": {"r²SCAN+rVV10": 4.18, "r²SCAN": 4.2, "PBEsol": 3.49, "LDA": 3.72, "HSE06": 4.96}}, "layered hexagonal (held flat)": {"r²SCAN+rVV10": {"a_A": 3.349, "c_A": 4.24, "c_over_a": 1.266, "mean_u": 0.5, "least_and_most_buckling_of_a_column_A": [0.0, 0.0], "volume_per_cation_site_A3": 20.59, "by_element": {"Al": {"coordination": 4.5, "bond_A": 1.954, "bader_charge_e": 2.52}, "Y": {"coordination": 4.9, "bond_A": 2.203, "bader_charge_e": 1.96}, "N": {"coordination": 4.4, "bond_A": 1.964, "bader_charge_e": -2.47}}}, "r²SCAN": {"a_A": 3.353, "c_A": 4.247}, "PBEsol": {"a_A": 3.36, "c_A": 4.237}, "LDA": {"a_A": 3.335, "c_A": 4.196}, "gap_eV": {"r²SCAN+rVV10": 3.35, "r²SCAN": 3.37, "PBEsol": 2.8, "LDA": 2.88, "HSE06": 4.09}, "last_filled_and_first_empty_levels'_shifts_from_the_wurtzite_phase_eV": {"HSE06": [1.03, 0.16]}}, "rock salt": {"search": "PET-MAD relaxed 51 starts, of which 51 kept this phase, and r²SCAN+rVV10 refined 2.", "r²SCAN+rVV10": {"a_A": 4.132, "volume_per_cation_site_A3": 17.64, "by_element": {"Al": {"coordination": 5.8, "bond_A": 2.04, "bader_charge_e": 2.53}, "Y": {"coordination": 6.0, "bond_A": 2.232, "bader_charge_e": 1.97}, "N": {"coordination": 5.7, "bond_A": 2.05, "bader_charge_e": -2.48}}}, "r²SCAN": {"a_A": 4.137}, "PBEsol": {"a_A": 4.139}, "LDA": {"a_A": 4.105}, "gap_eV": {"r²SCAN+rVV10": 3.41, "r²SCAN": 3.44, "PBEsol": 2.84, "LDA": 2.81, "HSE06": 4.13}, "last_filled_and_first_empty_levels'_shifts_from_the_wurtzite_phase_eV": {"HSE06": [0.72, -0.1]}}, "zinc blende": {"search": "PET-MAD relaxed 51 starts, of which 51 kept this phase, and r²SCAN+rVV10 refined 2.", "r²SCAN+rVV10": {"a_A": 4.438, "volume_per_cation_site_A3": 21.85, "by_element": {"Al": {"coordination": 4.0, "bond_A": 1.901, "bader_charge_e": 2.49}, "Y": {"coordination": 4.0, "bond_A": 2.187, "bader_charge_e": 1.95}, "N": {"coordination": 3.8, "bond_A": 1.908, "bader_charge_e": -2.44}}}, "r²SCAN": {"a_A": 4.443}, "PBEsol": {"a_A": 4.446}, "LDA": {"a_A": 4.411}, "gap_eV": {"r²SCAN+rVV10": 3.52, "r²SCAN": 3.56, "PBEsol": 2.9, "LDA": 2.93, "HSE06": 4.22}, "last_filled_and_first_empty_levels'_shifts_from_the_wurtzite_phase_eV": {"HSE06": [-0.15, -0.89]}}}, "r²SCAN+rVV10_structure_of_the_wurtzite_phase": {"cell_A": [[9.499, 0.0, 0.0], [0.0, 10.968, 0.0], [0.0, 0.0, 10.041]], "fractional_positions": {"Al": "0.9987 0.0026 0.0002; 0.1647 0.2506 0.9989; 0.0015 0.1668 0.2507; 0.1562 0.4145 0.2460; 0.9931 0.9992 0.5008; 0.1591 0.2522 0.5000; 0.9996 0.1672 0.7495; 0.1614 0.4187 0.7550; 0.9979 0.5010 0.9999; 0.1639 0.7496 0.0007; 0.0033 0.6678 0.2503; 0.1580 0.9158 0.2448; 0.9923 0.4977 0.5016; 0.1579 0.7546 0.5005; 0.0010 0.6655 0.7500; 0.1619 0.9162 0.7576; 0.3321 0.0004 0.0026; 0.5008 0.2463 0.0070; 0.3293 0.1732 0.2465; 0.5082 0.4068 0.2485; 0.5074 0.2437 0.4941; 0.3307 0.1598 0.7550; 0.3309 0.5021 0.0107; 0.4951 0.7532 0.9940; 0.3280 0.6807 0.2477; 0.5024 0.9205 0.2439; 0.5068 0.7543 0.5080; 0.3263 0.6717 0.7535; 0.5009 0.9173 0.7567; 0.6691 0.0006 0.9993; 0.8342 0.2489 0.0000; 0.6709 0.1629 0.2497; 0.8369 0.4098 0.2512; 0.6755 0.9964 0.4996; 0.8335 0.2482 0.4995; 0.6687 0.1581 0.7484; 0.8395 0.4154 0.7518; 0.6699 0.4951 0.0027; 0.8402 0.7540 0.9965; 0.8397 0.9212 0.2497; 0.6796 0.4986 0.5053; 0.8360 0.7505 0.5071; 0.6726 0.6700 0.7523; 0.8363 0.9174 0.7512", "Y": "0.3332 0.9991 0.4906; 0.4993 0.4106 0.7480; 0.3292 0.5036 0.4779; 0.6661 0.6699 0.2447", "N": "0.0000 0.0059 0.1882; 0.1634 0.2513 0.1866; 0.9982 0.1632 0.4424; 0.1367 0.4070 0.4310; 0.0003 0.0017 0.6922; 0.1677 0.2508 0.6934; 0.9999 0.1674 0.9390; 0.1659 0.4177 0.9470; 0.9956 0.5023 0.1887; 0.1627 0.7504 0.1881; 0.9978 0.6627 0.4428; 0.1391 0.9098 0.4310; 0.9997 0.4992 0.6923; 0.1623 0.7543 0.6920; 0.0010 0.6654 0.9387; 0.1640 0.9166 0.9478; 0.3296 0.0036 0.2000; 0.5022 0.2423 0.1939; 0.3301 0.1929 0.4319; 0.5280 0.4065 0.4427; 0.3293 0.9941 0.7119; 0.4988 0.2199 0.6807; 0.3329 0.1678 0.9456; 0.4966 0.4155 0.9670; 0.3331 0.5026 0.2095; 0.4782 0.7640 0.1772; 0.3338 0.7003 0.4357; 0.5277 0.9078 0.4305; 0.3116 0.5118 0.6972; 0.4993 0.7506 0.6998; 0.3300 0.6667 0.9436; 0.5013 0.9203 0.9445; 0.6710 0.9994 0.1878; 0.8364 0.2460 0.1908; 0.6724 0.1601 0.4391; 0.8346 0.4128 0.4410; 0.6695 0.9938 0.6913; 0.8318 0.2488 0.6909; 0.6668 0.1672 0.9401; 0.8351 0.4142 0.9408; 0.6722 0.4787 0.1873; 0.8569 0.7632 0.1828; 0.6693 0.6649 0.4646; 0.8351 0.9134 0.4411; 0.6889 0.5087 0.6927; 0.8383 0.7532 0.6967; 0.6680 0.6667 0.9497; 0.8346 0.9194 0.9394"}}, "run_times": ["one phase's search with PET-MAD, and its r²SCAN+rVV10 relaxations in our DFT code, 3 runs (96 atoms): 132 to 152 s each on 4 vCPUs (AMD EPYC).", "one phase's search with PET-MAD, and its r²SCAN+rVV10 relaxations in our DFT code, 3 runs (96 atoms): 111 to 180 s each on 8 vCPUs (AMD EPYC).", "one route's r²SCAN+rVV10 relaxations and elastic bands in our DFT code, with starts and steps from PET-MAD (96 atoms): 825 s on 4 vCPUs (AMD EPYC).", "r²SCAN+rVV10 single points in our DFT code, with a search for lower electronic states and Bader charges (96 atoms): 407 s on 16 vCPUs (AMD EPYC).", "the phases, bands and saddle relaxed again in r²SCAN, in our DFT code, with steps from PET-MAD (96 atoms): 380 s on 8 vCPUs (AMD EPYC).", "r²SCAN single points in our DFT code, with a search for lower electronic states (96 atoms): 139 s on 16 vCPUs (AMD EPYC).", "the phases, bands and saddle relaxed again in PBEsol, in our DFT code, with steps from PET-MAD (96 atoms): 429 s on 8 vCPUs (AMD EPYC).", "PBEsol single points in our DFT code, with a search for lower electronic states (96 atoms): 60 s on 16 vCPUs (AMD EPYC).", "the phases, bands and saddle relaxed again in LDA, in our DFT code, with steps from PET-MAD (96 atoms): 385 s on 8 vCPUs (AMD EPYC).", "LDA single points in our DFT code, with a search for lower electronic states (96 atoms): 47 s on 16 vCPUs (AMD EPYC).", "HSE06 single points in our DFT code, with a search for lower electronic states (96 atoms): 42 s on one H200."]}